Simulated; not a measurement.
{"formula": "Ca2Rh6B", "space_group": "Fm-3m", "property": "optical response and colour of a metal", "method": {"name": "r²SCAN", "program": "dft", "known_error": "In our tests on 21 metals, its reflectance near 633 nm missed the measured one by 4 percentage points in the median, but by 19 to 28 in copper, TiN and AuAl₂, and in an earlier test by 38 in VN."}, "notes": ["The spectrum is that of independent particles, without local fields or spin–orbit coupling. The free electrons' damping isn't calculated, but taken as 0.1 eV. The transitions between bands are smeared by 0.1 eV, and their lifetimes, which would smooth peaks and dips, are left out.", "A reflectance is a flat surface's at normal incidence, and the colour is that of its mirror reflection in daylight. They and ε are means over polarisations. The film is free-standing and has that mean ε, and the sunlight is AM1.5G. The sphere is far smaller than the wavelength, and a value for a range is a mean over photon energy. The dip is the lowest clear local minimum from 390 to 750 nm, and its place is only rough.", "The lowest plasmon is taken as the first energy at which ε₁ rises through zero with an ε₂ under 2, or under 5 if that zero is sharp. The strongest peak of energy loss can lie far higher. Over 8 eV ε₁ often grazes zero, so the plasmon can be many eV wide, and another zero could have counted. Its energy hasn't been tested against measurement."], "values": {"unscreened_plasma_energy_of_free_electrons_eV": 5.08, "lowest_plasmon_eV": 10.78, "interband_onset_eV": null, "reflectance_percent": {"450 nm": 64, "550 nm": 63, "633 nm": 71, "650 nm": 73}, "permittivity_at_633_nm": {"ε1": -14, "ε2": 15}, "dip_in_reflectance": {"wavelength_nm": 520, "reflectance_percent": 62}, "interband_ε2": {"0.5 eV": 71, "0.75 eV": 54, "1 eV": 61, "1.25 eV": 55, "1.5 eV": 29, "2 eV": 14, "3 eV": 7.9, "5 eV": 7.3}, "plasmonic_quality_−ε1/ε2_at_633_nm": 0.93, "colour_CIELAB": {"L*": 84, "a*": 3, "b*": 1, "C*": 3}, "sunlight_absorbed_by_an_opaque_piece_percent": 29, "daylight_through_a_10_nm_film_percent": 26, "absorption_of_a_small_sphere_in_water_um2_per_um3": {"400 to 700 nm": 19, "700 to 1350 nm": 2.9}, "mean_interband_ε2_from_800_to_2500_nm": 55}, "structure": {"cell": {"a": 8.137}, "sites": [["Ca", "8c", 0.25, 0.25, 0.25], ["Rh", "24e", 0.2588, 0, 0], ["B", "4a", 0, 0, 0]], "relaxed_in": "r²SCAN", "starting_structure": "a calculated one from the Alexandria database"}, "ground_state": {"method": "r²SCAN", "program": "dft", "energy_above_hull_meV_per_atom": 87, "magnetic_order": "none"}, "notes_on_the_results": {"notes": ["The mean ε₁ first rises through zero at 4.25 eV, but with an ε₂ of 4.8 that is too damped to count as a plasmon. With such a loss a zero counts only if its width is under a fifth of its energy, and this one's width is 1.41 eV. The lowest zero that is sharp, or has little loss, is the plasmon at 10.78 eV.", "Up to 8 eV, the mean ε₂ of the transitions between bands has local peaks of 68 at 1.1 eV and 9.3 at 5.6 eV. It is already over 1 at 0.3 eV, the lowest energy that is looked at, so no onset is given. A clear window, in which it stays under 1 just above the plasmon, is looked for only where the plasmon lies under 5 eV.", "Between 0.5 and 5 eV, a small sphere of it in water absorbs with its most prominent peak at 3.68 eV, where its cross-section for each volume is 71 μm² per μm³ and ε is −2.6 + 5.4i. The sphere's plasmon needs ε₁ near −3.5 and a small ε₂."]}, "run_times": {"this_property": ["r²SCAN single point with independent-particle optics (9 atoms, 432 k-points, 146 bands, k·p interpolation between the k-points): 33 s on 4 vCPUs (Intel Xeon)."]}}